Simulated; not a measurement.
{"formula": "Ta6ReTc", "space_group": "I4/mmm", "property": "Bader charges", "method": {"name": "r²SCAN, with Bader's analysis of the density", "program": "our DFT code", "known_error": "In our tests on over 100 crystals, our DFT code's and VASP's mean charges of an element differed by 0.01 e in the median, and by about 0.3 e at most, in perchlorates, where our DFT code's match a calculation with all the electrons."}, "notes": ["Sites are numbered by element in the order of the structure's list, and are given only where an element's atoms differ by 0.05 e or more.", "A Bader charge is not an oxidation state: in a salt it's usually smaller, and in an alloy it also counts how the atoms share the space.", "Our own script averages the atoms' charges, and gives any maximum of the density on a bond between two like atoms of a non-metal or metalloid to those atoms.", "Electrons between the atoms, as in an electride, count as an atom's unless the density has a maximum there.", "The values leave out spin–orbit coupling."], "structure": {"cell": {"a": 4.532, "c": 13.25}, "sites": [["Ta", "4e", 0, 0, 0.2493], ["Ta", "8g", 0, 0.5, 0.1187], ["Re", "2a", 0, 0, 0], ["Tc", "2b", 0, 0, 0.5]], "relaxed_in": "r²SCAN", "starting_structure": "a calculated one from the Alexandria database"}, "values": {"mean_charges_e": {"Ta": 0.39, "Re": -1.4, "Tc": -0.91}, "charges_of_unlike_sites_e": {"Ta1": 0.05, "Ta2": 0.55}, "mean_basin_volumes_Å3": {"Ta": 16.3, "Re": 20.5, "Tc": 18.1}}, "ground_state": {"method": "r²SCAN", "program": "our DFT code", "energy_above_hull_meV_per_atom": 17, "magnetic_order": "none"}, "run_times": {"this_property": ["Our DFT code, r²SCAN single point with Bader charges (8 atoms, 800 k-points): 73 s on 4 vCPUs (Intel Xeon)."]}}